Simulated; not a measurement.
{"formula": "Sr2ZnN2", "space_group": "I4/mmm", "property": "point defect", "of": {"defect": "Li on Sr's site"}, "method": {"name": "r²SCAN supercell at one k-point, searched from several starting structures in PBEsol, corrected for its size, and set against HSE06's band edges", "program": "VASP 6.6.1, with our DFT code for the band edges and the permittivity, and pydefect 0.10.1 for the correction", "known_error": "Twenty-four acceptors' levels were 0.26 eV from measured ones on average, and mostly too deep; formation energies were 0.5 eV off for Schottky and Frenkel pairs, nearly all in halides, and a like calculation of neutral oxygen vacancies was 0.8 eV off."}, "notes": ["Charges from +1 to −1 were calculated, in a supercell of 60 atoms whose images lie 10.9 Å apart. There, at one mean-value k-point, away from Γ, VASP relaxed eleven defect structures with PBEsol, and then, with r²SCAN, the best at each charge that the defect held. A relaxation stops, often at its first step in the second functional, once it is predicted to gain under 4 meV more in the first or 8 meV in the second, and that gain is counted. One that runs out of steps may have up to 50 meV left. The size correction (after Kumagai and Oba) uses a static permittivity of 15.4.", "N₂ is taken as no richer than at 1000 K and 1 bar, and all else is at 0 K.", "Only the nearest neighbours are listed, so longer bonds may be left out.", "The remaining notes are on the crystal's structure and ground state.", "The gap in r²SCAN is typically 20 to 30% too narrow, by our tests."], "structure": {"cell": {"a": 3.853, "c": 12.773}, "sites": [["Sr", "4e", 0, 0, 0.3415], ["Zn", "2a", 0, 0, 0], ["N", "4e", 0, 0, 0.1425]], "relaxed_in": "r²SCAN", "starting_structure": "a measured one from the Crystallography Open Database"}, "values": {"host_band_gap_eV": 1.67, "stable_charges": [0, -1], "transition_levels": [{"charges": "0/-1", "above_valence_band_eV": 0.06, "below_conduction_band_eV": 1.61, "kind": "shallow acceptor"}], "formation_energy_with_fermi_level_at_valence_band_top_eV": {"+1": 2.79, "0": 2.72, "-1": 2.79}, "formation_energy_with_fermi_level_in_mid_gap_eV": 1.95, "growth_for_these_energies": {"favours_the_defect": "most", "chemical_potentials_from_elements_at_0_K_eV": {"Li": -0.28, "Sr": -0.69}, "in_equilibrium_with": ["N₂ gas at 1000 K and 1 bar", "solid Sr₄Zn₅₁ from the Materials Project", "solid Li₄ZnN₂ from OQMD"]}}, "ground_state": {"method": "r²SCAN", "program": "our DFT code", "energy_above_hull_meV_per_atom": 0, "magnetic_order": "none"}, "notes_on_the_results": {"notes": ["Aligned by the mean electrostatic potential, HSE06's valence-band top lies 0.50 eV below r²SCAN's, and its conduction-band bottom 0.04 eV above r²SCAN's, whose gap is 1.13 eV with the supercell's settings. Unless it is said below, a deep level stays put while those edges move, so its depth changes by that edge's shift.", "The level (0/−1) is shallow: no deeper state of its hole was found by a search that began in PBEsol, and a hydrogen-like model with a calculated band mass of 1.1 free-electron masses binds it by roughly 0.063 eV. No positive state was found to be stable in the gap (though +1 misses by only 0.07 eV).", "At a charge of −1, it has 3 N at 2.31 to 2.39 Å, where Sr had 5 N at 2.54 to 2.73 Å (of which 2 N are now 3.34 Å away), and lies 0.6 Å off the site.", "At a charge of +1 it or the atoms near it can rearrange, but the best such structure that was found misses being stable by 0.07 eV where it comes nearest: it has 4 N at 2.04 to 2.38 Å, where Sr had 5 N at 2.54 to 2.73 Å (of which 1 N is now 3.73 Å away), and lies 1.0 Å off the site, and one N atom has moved 2.2 Å towards the defect's site, and two N have formed a bond of 1.17 Å."]}, "run_times": {"this_property": ["Our DFT code, r²SCAN single point (5 atoms, 100 k-points): 5 s on 4 vCPUs (AMD EPYC).", "Our DFT code, HSE06 single point with band energies (5 atoms, 147 k-points, bands at 3 k-points): 39 s on 16 vCPUs (AMD EPYC).", "Our DFT code, r²SCAN single point with band energies (5 atoms, 243 k-points, bands at 4 k-points): 7 s on 4 vCPUs (AMD EPYC).", "Our DFT code, r²SCAN DFPT Γ-point phonons, permittivity and Born charges with their ground state (5 atoms, 243 k-points, further k-points of its own for the field's response): 18 s on 16 vCPUs (AMD EPYC).", "pydefect, finite-size charge corrections, 10 runs: 2 to 4 s each on 4 vCPUs, summing to 28 s.", "Its runs, timed or not, include those on the perfect crystal, and any on an element, but not those behind its hull of competing phases."]}}